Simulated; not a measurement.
{"formula": "Ca5(PO4)3F", "space_group": "P6_3/m", "property": "shifts of the vibrations at Γ with pressure", "method": {"name": "harmonic modes at Γ, from force constants by perturbation theory in r²SCAN, in cells with 2% less and more volume, with the shape and atoms relaxed", "program": "The DFT code, with our own scripts for the modes and their slopes", "known_error": "In our tests on 14 insulators without moments, half of 62 measured slopes, all under 10 cm⁻¹ per GPa, were met within 0.4, and nine in ten within 1.1."}, "notes": ["A Grüneisen parameter is −d ln ν/d ln V, and a slope is that times the frequency over the bulk modulus, both at zero pressure and 0 K.", "Under 50 cm⁻¹ neither a Grüneisen parameter nor a slope counts as a value, since a small error in the forces can change them much.", "In our tests, two codes' Grüneisen parameters differed by up to 0.15 for lines above 170 cm⁻¹, and mostly by up to 0.4 for those from 90 to 150, and none under 90 was compared. For a line near 90 cm⁻¹ that pressure softens fast, they were −5.9 and −4.4.", "Polar modes are taken at their transverse frequencies.", "The remaining notes are on the crystal's structure and ground state.", "The gap in r²SCAN is typically 20 to 30% too narrow, by our tests."], "caution": "Some of these results are doubtful; see the notes after them.", "structure": {"cell": {"a": 9.365, "c": 6.869}, "sites": [["Ca", "4f", "1/3", "2/3", 0.0009], ["Ca", "6h", 0.0053, 0.2478, 0.25], ["P", "6h", 0.3986, 0.3686, 0.25], ["O", "6h", 0.1576, 0.6727, 0.25], ["O", "6h", 0.5333, 0.1225, 0.25], ["O", "12i", 0.0856, 0.3415, 0.5696], ["F", "2a", 0, 0, 0.25]], "relaxed_in": "r²SCAN", "starting_structure": "a measured one from the Crystallography Open Database"}, "values": {"highest_mode_slope_cm-1_per_GPa": 4.5, "highest_mode_gruneisen_parameter": 0.37, "least_gruneisen_parameter_of_modes_from_50_cm-1": -3.1, "modes": [{"frequency_cm-1": 32, "symmetry": "E1g", "allowed_in": "Raman", "gruneisen_parameter": null, "slope_cm-1_per_GPa": null, "kinetic_energy_and_motion": "O 65%, Ca 30%; turns PO₄ groups"}, {"frequency_cm-1": 78, "symmetry": "Bg", "allowed_in": "neither Raman nor infrared", "gruneisen_parameter": -1.9, "slope_cm-1_per_GPa": -1.6, "kinetic_energy_and_motion": "O 71%, F 17%; turns PO₄ groups"}, {"frequency_cm-1": 89, "symmetry": "Au", "allowed_in": "infrared", "gruneisen_parameter": -3.1, "slope_cm-1_per_GPa": -2.9, "kinetic_energy_and_motion": "F 54%, O 42%"}, {"frequency_cm-1": 99, "symmetry": "E1u", "allowed_in": "infrared", "gruneisen_parameter": 1.6, "slope_cm-1_per_GPa": 1.6, "kinetic_energy_and_motion": "O 42%, Ca 41%"}, {"frequency_cm-1": 101, "symmetry": "E2g", "allowed_in": "Raman", "gruneisen_parameter": 0.7, "slope_cm-1_per_GPa": 0.7, "kinetic_energy_and_motion": "Ca 47%, O 40%"}, {"frequency_cm-1": 114, "symmetry": "E2u", "allowed_in": "neither Raman nor infrared", "gruneisen_parameter": 1.8, "slope_cm-1_per_GPa": 2.1, "kinetic_energy_and_motion": "O 49%, Ca 48%"}, {"frequency_cm-1": 135, "symmetry": "E1g", "allowed_in": "Raman", "gruneisen_parameter": 0.6, "slope_cm-1_per_GPa": 0.9, "kinetic_energy_and_motion": "Ca 51%, O 34%, P 15%"}, {"frequency_cm-1": 138, "symmetry": "E2g", "allowed_in": "Raman", "gruneisen_parameter": 0.9, "slope_cm-1_per_GPa": 1.4, "kinetic_energy_and_motion": "Ca 46%, O 34%, P 17%"}, {"frequency_cm-1": 138, "symmetry": "Bu", "allowed_in": "neither Raman nor infrared", "gruneisen_parameter": 4.2, "slope_cm-1_per_GPa": 6.1, "kinetic_energy_and_motion": "O 55%, P 24%, Ca 21%; shifts PO₄ groups"}, {"frequency_cm-1": 148, "symmetry": "Au", "allowed_in": "infrared", "gruneisen_parameter": 0.1, "slope_cm-1_per_GPa": 0.2, "kinetic_energy_and_motion": "O 58%, F 41%"}, {"frequency_cm-1": 150, "symmetry": "E2u", "allowed_in": "neither Raman nor infrared", "gruneisen_parameter": 1.2, "slope_cm-1_per_GPa": 1.9, "kinetic_energy_and_motion": "Ca 47%, O 33%, P 20%"}, {"frequency_cm-1": 157, "symmetry": "Ag", "allowed_in": "Raman", "gruneisen_parameter": 3.0, "slope_cm-1_per_GPa": 5.1, "kinetic_energy_and_motion": "Ca 64%, O 26%"}, {"frequency_cm-1": 160, "symmetry": "Bg", "allowed_in": "neither Raman nor infrared", "gruneisen_parameter": 0.9, "slope_cm-1_per_GPa": 1.6, "kinetic_energy_and_motion": "F 40%, Ca 32%, O 21%"}, {"frequency_cm-1": 167, "symmetry": "Ag", "allowed_in": "Raman", "gruneisen_parameter": 2.0, "slope_cm-1_per_GPa": 3.5, "kinetic_energy_and_motion": "O 65%, P 27%; shifts PO₄ groups"}, {"frequency_cm-1": 170, "symmetry": "E2g", "allowed_in": "Raman", "gruneisen_parameter": 2.34, "slope_cm-1_per_GPa": 4.2, "kinetic_energy_and_motion": "O 44%, Ca 38%; shifts PO₄ groups"}, {"frequency_cm-1": 171, "symmetry": "Bg", "allowed_in": "neither Raman nor infrared", "gruneisen_parameter": 0.79, "slope_cm-1_per_GPa": 1.4, "kinetic_energy_and_motion": "Ca 44%, O 28%, F 23%"}, {"frequency_cm-1": 184, "symmetry": "Au", "allowed_in": "infrared", "gruneisen_parameter": 1.22, "slope_cm-1_per_GPa": 2.4, "kinetic_energy_and_motion": "Ca 80%, O 18%"}, {"frequency_cm-1": 185, "symmetry": "E1g", "allowed_in": "Raman", "gruneisen_parameter": 1.16, "slope_cm-1_per_GPa": 2.3, "kinetic_energy_and_motion": "Ca 55%, O 43%"}, {"frequency_cm-1": 189, "symmetry": "E1u", "allowed_in": "infrared", "gruneisen_parameter": 2.98, "slope_cm-1_per_GPa": 6.0, "kinetic_energy_and_motion": "Ca 44%, O 44%"}, {"frequency_cm-1": 195, "symmetry": "Bu", "allowed_in": "neither Raman nor infrared", "gruneisen_parameter": 0.69, "slope_cm-1_per_GPa": 1.4, "kinetic_energy_and_motion": "O 74%, Ca 24%; turns PO₄ groups"}, {"frequency_cm-1": 205, "symmetry": "Bu", "allowed_in": "neither Raman nor infrared", "gruneisen_parameter": 1.19, "slope_cm-1_per_GPa": 2.6, "kinetic_energy_and_motion": "Ca 73%, O 21%"}, {"frequency_cm-1": 209, "symmetry": "E2u", "allowed_in": "neither Raman nor infrared", "gruneisen_parameter": 1.36, "slope_cm-1_per_GPa": 3.0, "kinetic_energy_and_motion": "O 62%, Ca 35%; turns PO₄ groups"}, {"frequency_cm-1": 213, "symmetry": "E2g", "allowed_in": "Raman", "gruneisen_parameter": 2.28, "slope_cm-1_per_GPa": 5.2, "kinetic_energy_and_motion": "O 59%, Ca 33%"}, {"frequency_cm-1": 216, "symmetry": "Ag", "allowed_in": "Raman", "gruneisen_parameter": 0.97, "slope_cm-1_per_GPa": 2.2, "kinetic_energy_and_motion": "O 48%, Ca 42%"}, {"frequency_cm-1": 219, "symmetry": "E1u", "allowed_in": "infrared", "gruneisen_parameter": 1.53, "slope_cm-1_per_GPa": 3.6, "kinetic_energy_and_motion": "Ca 60%, O 30%"}, {"frequency_cm-1": 224, "symmetry": "Bg", "allowed_in": "neither Raman nor infrared", "gruneisen_parameter": 0.94, "slope_cm-1_per_GPa": 2.2, "kinetic_energy_and_motion": "O 40%, Ca 27%, P 22%"}, {"frequency_cm-1": 229, "symmetry": "E1g", "allowed_in": "Raman", "gruneisen_parameter": 2.08, "slope_cm-1_per_GPa": 5.1, "kinetic_energy_and_motion": "O 52%, Ca 39%"}, {"frequency_cm-1": 234, "symmetry": "Bu", "allowed_in": "neither Raman nor infrared", "gruneisen_parameter": 1.68, "slope_cm-1_per_GPa": 4.2, "kinetic_energy_and_motion": "O 46%, Ca 37%, P 18%"}, {"frequency_cm-1": 235, "symmetry": "Ag", "allowed_in": "Raman", "gruneisen_parameter": 1.39, "slope_cm-1_per_GPa": 3.5, "kinetic_energy_and_motion": "O 78%"}, {"frequency_cm-1": 237, "symmetry": "E2u", "allowed_in": "neither Raman nor infrared", "gruneisen_parameter": 1.53, "slope_cm-1_per_GPa": 3.9, "kinetic_energy_and_motion": "O 69%, Ca 27%; turns PO₄ groups"}, {"frequency_cm-1": 237, "symmetry": "E2g", "allowed_in": "Raman", "gruneisen_parameter": 1.44, "slope_cm-1_per_GPa": 3.6, "kinetic_energy_and_motion": "Ca 42%, O 38%"}, {"frequency_cm-1": 242, "symmetry": "E1u", "allowed_in": "infrared", "gruneisen_parameter": 1.23, "slope_cm-1_per_GPa": 3.2, "kinetic_energy_and_motion": "Ca 55%, O 37%"}, {"frequency_cm-1": 263, "symmetry": "Au", "allowed_in": "infrared", "gruneisen_parameter": 2.29, "slope_cm-1_per_GPa": 6.4, "kinetic_energy_and_motion": "Ca 58%, O 30%"}, {"frequency_cm-1": 263, "symmetry": "Bu", "allowed_in": "neither Raman nor infrared", "gruneisen_parameter": 1.63, "slope_cm-1_per_GPa": 4.6, "kinetic_energy_and_motion": "Ca 44%, O 38%, P 18%"}, {"frequency_cm-1": 269, "symmetry": "Ag", "allowed_in": "Raman", "gruneisen_parameter": 1.2, "slope_cm-1_per_GPa": 3.5, "kinetic_energy_and_motion": "Ca 86%"}, {"frequency_cm-1": 269, "symmetry": "Bg", "allowed_in": "neither Raman nor infrared", "gruneisen_parameter": 1.58, "slope_cm-1_per_GPa": 4.5, "kinetic_energy_and_motion": "O 63%, Ca 29%"}, {"frequency_cm-1": 272, "symmetry": "E1u", "allowed_in": "infrared", "gruneisen_parameter": 1.68, "slope_cm-1_per_GPa": 4.9, "kinetic_energy_and_motion": "O 48%, Ca 43%"}, {"frequency_cm-1": 275, "symmetry": "E2g", "allowed_in": "Raman", "gruneisen_parameter": 1.35, "slope_cm-1_per_GPa": 4.0, "kinetic_energy_and_motion": "Ca 63%, O 21%"}, {"frequency_cm-1": 285, "symmetry": "E2u", "allowed_in": "neither Raman nor infrared", "gruneisen_parameter": 2.27, "slope_cm-1_per_GPa": 6.9, "kinetic_energy_and_motion": "O 56%, Ca 40%"}, {"frequency_cm-1": 289, "symmetry": "Au", "allowed_in": "infrared", "gruneisen_parameter": 2.09, "slope_cm-1_per_GPa": 6.4, "kinetic_energy_and_motion": "O 81%, Ca 18%; turns PO₄ groups"}, {"frequency_cm-1": 289, "symmetry": "Bg", "allowed_in": "neither Raman nor infrared", "gruneisen_parameter": 2.06, "slope_cm-1_per_GPa": 6.3, "kinetic_energy_and_motion": "Ca 51%, O 42%"}, {"frequency_cm-1": 291, "symmetry": "E1g", "allowed_in": "Raman", "gruneisen_parameter": 2.34, "slope_cm-1_per_GPa": 7.2, "kinetic_energy_and_motion": "O 71%, Ca 23%; turns PO₄ groups"}, {"frequency_cm-1": 301, "symmetry": "Ag", "allowed_in": "Raman", "gruneisen_parameter": 1.71, "slope_cm-1_per_GPa": 5.5, "kinetic_energy_and_motion": "Ca 84%"}, {"frequency_cm-1": 312, "symmetry": "E2g", "allowed_in": "Raman", "gruneisen_parameter": 2.88, "slope_cm-1_per_GPa": 9.6, "kinetic_energy_and_motion": "F 68%, Ca 25%"}, {"frequency_cm-1": 315, "symmetry": "E1u", "allowed_in": "infrared", "gruneisen_parameter": 2.74, "slope_cm-1_per_GPa": 9.2, "kinetic_energy_and_motion": "F 81%"}, {"frequency_cm-1": 319, "symmetry": "Bu", "allowed_in": "neither Raman nor infrared", "gruneisen_parameter": 1.32, "slope_cm-1_per_GPa": 4.5, "kinetic_energy_and_motion": "Ca 96%"}, {"frequency_cm-1": 419, "symmetry": "Bg", "allowed_in": "neither Raman nor infrared", "gruneisen_parameter": 0.63, "slope_cm-1_per_GPa": 2.8, "kinetic_energy_and_motion": "O 97%; bends PO₄ groups"}, {"frequency_cm-1": 425, "symmetry": "E1g", "allowed_in": "Raman", "gruneisen_parameter": 0.58, "slope_cm-1_per_GPa": 2.6, "kinetic_energy_and_motion": "O 98%; bends PO₄ groups"}, {"frequency_cm-1": 427, "symmetry": "E2u", "allowed_in": "neither Raman nor infrared", "gruneisen_parameter": 0.48, "slope_cm-1_per_GPa": 2.2, "kinetic_energy_and_motion": "O 99%; bends PO₄ groups"}, {"frequency_cm-1": 441, "symmetry": "E2g", "allowed_in": "Raman", "gruneisen_parameter": 0.65, "slope_cm-1_per_GPa": 3.1, "kinetic_energy_and_motion": "O 97%; bends PO₄ groups"}, {"frequency_cm-1": 447, "symmetry": "Ag", "allowed_in": "Raman", "gruneisen_parameter": 0.71, "slope_cm-1_per_GPa": 3.4, "kinetic_energy_and_motion": "O 97%; bends PO₄ groups"}, {"frequency_cm-1": 458, "symmetry": "E1u", "allowed_in": "infrared", "gruneisen_parameter": 0.64, "slope_cm-1_per_GPa": 3.1, "kinetic_energy_and_motion": "O 98%; bends PO₄ groups"}, {"frequency_cm-1": 468, "symmetry": "Au", "allowed_in": "infrared", "gruneisen_parameter": 0.6, "slope_cm-1_per_GPa": 3.0, "kinetic_energy_and_motion": "O 99%; bends PO₄ groups"}, {"frequency_cm-1": 476, "symmetry": "Bu", "allowed_in": "neither Raman nor infrared", "gruneisen_parameter": 0.66, "slope_cm-1_per_GPa": 3.4, "kinetic_energy_and_motion": "O 98%; bends PO₄ groups"}, {"frequency_cm-1": 554, "symmetry": "Au", "allowed_in": "infrared", "gruneisen_parameter": 0.22, "slope_cm-1_per_GPa": 1.3, "kinetic_energy_and_motion": "O 73%, P 26%; bends PO₄ groups"}, {"frequency_cm-1": 555, "symmetry": "E2u", "allowed_in": "neither Raman nor infrared", "gruneisen_parameter": 0.24, "slope_cm-1_per_GPa": 1.4, "kinetic_energy_and_motion": "O 75%, P 23%; bends PO₄ groups"}, {"frequency_cm-1": 565, "symmetry": "E1u", "allowed_in": "infrared", "gruneisen_parameter": 0.28, "slope_cm-1_per_GPa": 1.7, "kinetic_energy_and_motion": "O 72%, P 25%; bends PO₄ groups"}, {"frequency_cm-1": 570, "symmetry": "E2g", "allowed_in": "Raman", "gruneisen_parameter": 0.27, "slope_cm-1_per_GPa": 1.7, "kinetic_energy_and_motion": "O 71%, P 28%; bends PO₄ groups"}, {"frequency_cm-1": 572, "symmetry": "Bu", "allowed_in": "neither Raman nor infrared", "gruneisen_parameter": 0.35, "slope_cm-1_per_GPa": 2.1, "kinetic_energy_and_motion": "O 72%, P 26%; bends PO₄ groups"}, {"frequency_cm-1": 580, "symmetry": "Ag", "allowed_in": "Raman", "gruneisen_parameter": 0.37, "slope_cm-1_per_GPa": 2.3, "kinetic_energy_and_motion": "O 74%, P 22%; bends PO₄ groups"}, {"frequency_cm-1": 582, "symmetry": "E1g", "allowed_in": "Raman", "gruneisen_parameter": 0.23, "slope_cm-1_per_GPa": 1.4, "kinetic_energy_and_motion": "O 78%, P 21%; bends PO₄ groups"}, {"frequency_cm-1": 592, "symmetry": "E1u", "allowed_in": "infrared", "gruneisen_parameter": 0.29, "slope_cm-1_per_GPa": 1.8, "kinetic_energy_and_motion": "O 75%, P 24%; bends PO₄ groups"}, {"frequency_cm-1": 597, "symmetry": "Bg", "allowed_in": "neither Raman nor infrared", "gruneisen_parameter": 0.31, "slope_cm-1_per_GPa": 2.0, "kinetic_energy_and_motion": "O 82%, P 16%; bends PO₄ groups"}, {"frequency_cm-1": 600, "symmetry": "Ag", "allowed_in": "Raman", "gruneisen_parameter": 0.32, "slope_cm-1_per_GPa": 2.0, "kinetic_energy_and_motion": "O 75%, P 24%; bends PO₄ groups"}, {"frequency_cm-1": 606, "symmetry": "Bu", "allowed_in": "neither Raman nor infrared", "gruneisen_parameter": 0.37, "slope_cm-1_per_GPa": 2.4, "kinetic_energy_and_motion": "O 79%, P 19%; bends PO₄ groups"}, {"frequency_cm-1": 610, "symmetry": "E2g", "allowed_in": "Raman", "gruneisen_parameter": 0.33, "slope_cm-1_per_GPa": 2.1, "kinetic_energy_and_motion": "O 78%, P 20%; bends PO₄ groups"}, {"frequency_cm-1": 957, "symmetry": "Bu", "allowed_in": "neither Raman nor infrared", "gruneisen_parameter": 0.46, "slope_cm-1_per_GPa": 4.7, "kinetic_energy_and_motion": "O 98%; stretches P–O symmetrically"}, {"frequency_cm-1": 958, "symmetry": "Ag", "allowed_in": "Raman", "gruneisen_parameter": 0.46, "slope_cm-1_per_GPa": 4.7, "kinetic_energy_and_motion": "O 99%; stretches P–O symmetrically"}, {"frequency_cm-1": 959, "symmetry": "E1u", "allowed_in": "infrared", "gruneisen_parameter": 0.46, "slope_cm-1_per_GPa": 4.7, "kinetic_energy_and_motion": "O 100%; stretches P–O symmetrically"}, {"frequency_cm-1": 961, "symmetry": "E2g", "allowed_in": "Raman", "gruneisen_parameter": 0.46, "slope_cm-1_per_GPa": 4.7, "kinetic_energy_and_motion": "O 99%; stretches P–O symmetrically"}, {"frequency_cm-1": 1025, "symmetry": "Au", "allowed_in": "infrared", "gruneisen_parameter": 0.48, "slope_cm-1_per_GPa": 5.2, "kinetic_energy_and_motion": "O 59%, P 41%; stretches P–O antisymmetrically"}, {"frequency_cm-1": 1027, "symmetry": "E2g", "allowed_in": "Raman", "gruneisen_parameter": 0.54, "slope_cm-1_per_GPa": 5.9, "kinetic_energy_and_motion": "O 58%, P 42%; stretches P–O antisymmetrically"}, {"frequency_cm-1": 1034, "symmetry": "E1u", "allowed_in": "infrared", "gruneisen_parameter": 0.46, "slope_cm-1_per_GPa": 5.0, "kinetic_energy_and_motion": "O 57%, P 43%; stretches P–O antisymmetrically"}, {"frequency_cm-1": 1038, "symmetry": "E1g", "allowed_in": "Raman", "gruneisen_parameter": 0.47, "slope_cm-1_per_GPa": 5.2, "kinetic_energy_and_motion": "O 57%, P 42%; stretches P–O antisymmetrically"}, {"frequency_cm-1": 1043, "symmetry": "Bu", "allowed_in": "neither Raman nor infrared", "gruneisen_parameter": 0.5, "slope_cm-1_per_GPa": 5.6, "kinetic_energy_and_motion": "O 59%, P 41%; stretches P–O antisymmetrically"}, {"frequency_cm-1": 1046, "symmetry": "Ag", "allowed_in": "Raman", "gruneisen_parameter": 0.51, "slope_cm-1_per_GPa": 5.7, "kinetic_energy_and_motion": "O 58%, P 42%; stretches P–O antisymmetrically"}, {"frequency_cm-1": 1048, "symmetry": "E2u", "allowed_in": "neither Raman nor infrared", "gruneisen_parameter": 0.47, "slope_cm-1_per_GPa": 5.2, "kinetic_energy_and_motion": "O 58%, P 42%; stretches P–O antisymmetrically"}, {"frequency_cm-1": 1059, "symmetry": "E2g", "allowed_in": "Raman", "gruneisen_parameter": 0.42, "slope_cm-1_per_GPa": 4.7, "kinetic_energy_and_motion": "O 57%, P 43%; stretches P–O antisymmetrically"}, {"frequency_cm-1": 1068, "symmetry": "Bg", "allowed_in": "neither Raman nor infrared", "gruneisen_parameter": 0.46, "slope_cm-1_per_GPa": 5.2, "kinetic_energy_and_motion": "O 57%, P 43%; stretches P–O antisymmetrically"}, {"frequency_cm-1": 1081, "symmetry": "Ag", "allowed_in": "Raman", "gruneisen_parameter": 0.38, "slope_cm-1_per_GPa": 4.4, "kinetic_energy_and_motion": "O 58%, P 42%; stretches P–O antisymmetrically"}, {"frequency_cm-1": 1087, "symmetry": "E1u", "allowed_in": "infrared", "gruneisen_parameter": 0.46, "slope_cm-1_per_GPa": 5.3, "kinetic_energy_and_motion": "O 56%, P 44%; stretches P–O antisymmetrically"}, {"frequency_cm-1": 1134, "symmetry": "Bu", "allowed_in": "neither Raman nor infrared", "gruneisen_parameter": 0.37, "slope_cm-1_per_GPa": 4.5, "kinetic_energy_and_motion": "O 56%, P 43%; stretches P–O antisymmetrically"}], "bulk_modulus_GPa": 94, "percent_change_of_axes_for_1_percent_of_volume": {"a": 0.39, "c": 0.21}}, "measured": ["Measured: bulk modulus 94 GPa (apatite, powder, natural mineral, isotropic compact, extrapolated from high pressure to full density, ultrasonic wave propagation).", "Measured: bulk modulus 94 GPa (fluorapatite, mineral, ultrasonic)."], "ground_state": {"method": "r²SCAN", "program": "dft", "energy_above_hull_meV_per_atom": 0, "magnetic_order": "none"}, "notes_on_the_results": {"notes": ["Those differ slightly, which adds to the error of any difference between the runs, and can by itself fail a check.", "A separate calculation of its harmonic spectrum, by frozen waves, found no imaginary mode at its own wavevectors."]}, "run_times": {"this_property": ["r²SCAN relaxation in a fixed cell, 7 runs (42 atoms, 96 k-points): from 18 s (2 steps) to 36 s (5 steps) on 16 vCPUs (AMD EPYC), summing to 2.9 min.", "r²SCAN DFPT Γ-point phonons with their ground state, 2 runs (42 atoms, 36 k-points): 1.8 min each on 16 vCPUs (AMD EPYC).", "r²SCAN DFPT Γ-point phonons with their ground state (42 atoms, 36 k-points): 19 min on 16 vCPUs (AMD EPYC).", "Together these used 6.7 vCPU-hours."]}}